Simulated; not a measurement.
{"formula": "K3Pm2TmTe6", "space_group": "C2/m", "property": "effective masses", "method": {"name": "r²SCAN+rVV10 without spin–orbit coupling or phonons, as the bare bands' conductivity masses, averaged over each edge's carriers at 300 K", "program": "Our DFT code and BoltzTraP2 26.3.1", "known_error": "We have no test with 4f electrons in the core, and in our tests against HSE06 with spin–orbit coupling, r²SCAN's mean masses were 8% off for the electrons of 12 semiconductors and 13% off for the holes of nine, which were mostly too light."}, "notes": ["A carrier's mass is the harmonic mean over directions.", "The distance to the next band is the least at one k-point, among the states within 0.1 eV of the edge.", "Spin–orbit coupling on its heavy atoms can change the masses markedly.", "Real 4f levels, which are left out, can lie within the gap, and then take the place of a band edge.", "Coordinates of k are in the reciprocal axes of the conventional cell.", "The remaining notes are on the crystal's structure and ground state.", "Pm and Tm are calculated as trivalent, with their 4f electrons held in the core, so those moments and levels are left out. Their PAW files are pslibrary's, regenerated with an added f projector that was set by agreement with VASP.", "Tm's empty 4f level may really lie below the conduction band, and narrow the gap.", "The gap in r²SCAN+rVV10 is typically 20 to 30% too narrow, by our tests.", "With spin–orbit coupling a gap in r²SCAN+rVV10 is usually too narrow, so it needn't be nearer the real one than the gap without.", "The ground state's values with spin–orbit coupling are our DFT code's without it, plus the changes that VASP finds in r²SCAN, since our DFT code can't add it with our PAW files that hold 4f electrons in the core."], "caution": "The crystal's structure or ground state is in some doubt; see the notes after the results.", "structure": {"cell": {"a": 7.805, "b": 13.52, "c": 8.512, "beta": 107.82}, "sites": [["K", "2a", 0, 0, 0], ["K", "4g", 0, 0.3303, 0], ["Pm", "4h", 0, 0.1662, 0.5], ["Tm", "2d", 0, 0.5, 0.5], ["Te", "4i", 0.2475, 0, 0.7148], ["Te", "8j", 0.2333, 0.3378, 0.7137]], "relaxed_in": "r²SCAN+rVV10", "starting_structure": "a calculated one from the Alexandria database"}, "values": {"electron_mass_mₑ": 0.49, "electron_masses_by_direction_mₑ": {"along a": 0.42, "along b": 0.42, "normal to the ab plane": 0.73}, "electron_density_of_states_mass_mₑ": 1.4, "effective_density_of_conduction_states_at_300_K_per_cm3": 4e+19, "conduction_bottom_at": "zone-boundary point k = (0, 1, 0)", "distance_to_the_next_conduction_band_eV": 0.2, "hole_mass_mₑ": 0.53, "hole_masses_by_direction_mₑ": {"along a": 0.38, "along b": 0.38, "normal to the ab plane": 2.2}, "hole_density_of_states_mass_mₑ": 0.98, "effective_density_of_valence_states_at_300_K_per_cm3": 2.5e+19, "valence_top_at": "Γ", "distance_to_the_next_valence_band_eV": 0.0}, "ground_state": {"method": "r²SCAN+rVV10", "program": "our DFT code", "energy_above_hull_meV_per_atom": 3, "magnetic_order_without_4f_moments": "none"}, "notes_on_the_results": {"notes": ["Two bands meet at the valence top, to within 5 meV.", "The remaining notes are on the crystal's structure and ground state.", "The ground state's band edges weren't searched for again with spin–orbit coupling, so its gap with that may be too wide."]}, "run_times": {"this_property": ["Our DFT code, r²SCAN+rVV10 single point with band energies, 6 runs (12 atoms, 3×3×3 k-mesh): from 16 s (bands at 46 k-points) to 49 s (bands at 320 k-points) on 16 vCPUs (Intel Xeon), summing to 3.2 min.", "BoltzTraP2, band interpolation and Boltzmann transport (12 atoms, 6 bands, 726 irreducible k-points): 31 s on 4 vCPUs (AMD EPYC).", "Together these used 53 vCPU-minutes."]}}